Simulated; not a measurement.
{"conductor": "Cu (fcc)", "boundary": "Σ13 (320)[001] symmetric tilt boundary", "disorientation_deg": 22.6, "guest": "N", "series": ["The resistance that guests add to the Σ13 (320)[001] symmetric tilt boundary of Cu (fcc)", "The resistance that N adds to conductors' grain boundaries"], "method": "Landauer transmission at zero bias between two semi-infinite perfect crystals, from plane-wave PAW DFT in our DFT code, in r²SCAN, PBEsol and LAK (the meta-GGA of Lebeda, Aschebrock and Kümmel), all on one structure. The junction's potential comes from a slab of 99 atoms, with about 15 Å or more of each crystal, k-points that span 38 Å or more, a Gaussian smearing of 0.1 eV and no search for lower electronic states. Each crystal's potential comes from a bulk run of its own. The plane waves fade out smoothly around 510 eV in r²SCAN, 480 eV in PBEsol and 570 eV in LAK. The conductance per area, G, is averaged over the electrons' energies at 300 K, with the atoms at rest, and is summed over 307 inequivalent k-points in r²SCAN, which the program refined. With G₁ and G₂ the perfect crystals' ballistic conductances, the specific resistance is 1/G − (1/G₁ + 1/G₂)/2, a formula that takes the arriving electrons' directions to be randomised. 1 fΩ m² is 10⁻¹⁵ Ω m². Those sizes and methods are of the cell with 4.34 guests per nm². The clean boundary has the same cutoffs, in its own repeat.", "structure_found_by": "The clean boundary is flat, ordered and at 0 K. 3,648 trials on interatomic potentials, ranked by the learned potential PET-MAD, proposed its forms. r²SCAN relaxed the best in a periodic bicrystal, whose boundaries are about 13 Å apart, and this is the lowest that ended soundly, or the simplest that ties with it. It was then set between two perfect crystals at r²SCAN's lattice, which were held at the offset of that bicrystal's grains, and r²SCAN relaxed the 19 Å between them again, in a slab with about 7 Å or more of each. At 1.45 guests per nm², a learned potential proposed the guest's sites, r²SCAN relaxed 6 of them, and the lowest sound one was taken. Each denser cell starts from that site in a smaller repeat, with no new search, so it needn't be the lowest form at its coverage, and whether it would form wasn't calculated. Every cell was relaxed as a bicrystal with guests at one of its two boundaries, whose grains could part and slide, and then between perfect crystals as the clean one was. The guests are an ordered array, and not a random one. The dilute guest had no moment over 0.1 μB, so no cell has spin.", "tests": "On 15 ordered grain boundaries in 11 conductors, 25 Å of each crystal in the slab changed the resistance by at most 0.5%. Relaxing a region about 10 Å thicker around each of those boundaries changed its resistance by at most 2%. As a second code, SIESTA with TBtrans repeated 200 of our smaller ordered boundaries in PBEsol, on the same structures and by the same formula. Of those, 95 had a guest, and 183 were drawn at random. It gave no result on 2 more. Our DFT code's whole resistance differed from SIESTA's by a median 1.3%, and by at most 20%. In seven null tests, in which the guest was the host's own atom in a shaken supercell, the resistance came within 1.5% of the clean boundary's, and our margin for a real change is twice that. Without the refined run, what the guests add in the main method moved by a median 0.2% of the clean boundary's resistance, and by at most 3%, in 51 cells of 19 cases. A null test at copper's coherent twin was then 3.6% off, so without that run the margin is 7% at a boundary that reflects under a tenth.", "lab_check": "We found no usable measurement of what a known amount of an impurity adds to a boundary's resistance. On elemental metals' clean boundaries this method missed its lab check, as in earlier studies, since real polycrystals resisted up to several times as much.", "the_dilute_site": {"about": "In r²SCAN, PBEsol and RPBE, on r²SCAN's structures, scaled to each method's lattice, at a fixed length and at 0 K. A negative energy favours the boundary over the guest's lowest site in the bulk. In 20 tests, twice the area moved such an energy by about 0.04 eV on average (3 to 6% of the mean size), and by 0.2 eV at most. The lab check above isn't of these energies.", "sort": "an added atom", "distance_from_the_boundary's_plane_A": 0.0, "segregation_energy_eV": {"r²SCAN": -0.78, "PBEsol": -0.79, "RPBE": -0.6}}, "by_coverage": [{"guests_per_nm2": 1.45, "guests'_spacing_along_their_rows_and_between_those_A": [8.4, 8.2], "doubts": ["Some of these results are doubtful; see the notes after them."], "results": {"r²SCAN": {"specific_resistance_fOhm_m2": 0.352, "conductance_per_fOhm_m2": 0.8264, "perfect_crystal's_ballistic_conductance_per_fOhm_m2": 1.16, "percent_of_channels_reflected": 29.1, "program's_estimate_of_the_k_sum's_error_in_the_conductance_percent": 0.6}, "PBEsol": {"specific_resistance_fOhm_m2": 0.347, "conductance_per_fOhm_m2": 0.8304, "perfect_crystal's_ballistic_conductance_per_fOhm_m2": 1.17, "percent_of_channels_reflected": 28.8, "program's_estimate_of_the_k_sum's_error_in_the_conductance_percent": 0.6}, "LAK": {"specific_resistance_fOhm_m2": 0.357, "conductance_per_fOhm_m2": 0.8213, "perfect_crystal's_ballistic_conductance_per_fOhm_m2": 1.16, "percent_of_channels_reflected": 29.3, "program's_estimate_of_the_k_sum's_error_in_the_conductance_percent": 0.6}}, "clean_boundary's_specific_resistance_fOhm_m2": {"r²SCAN": 0.117, "PBEsol": 0.116, "LAK": 0.12}, "added_resistance_fOhm_m2": {"r²SCAN": 0.234, "PBEsol": 0.231, "LAK": 0.237}, "added_as_percent_of_the_clean": {"r²SCAN": 200, "PBEsol": 200, "LAK": 197}, "agreement": "All 3 methods with a value have it raise the resistance, by 197% to 200%.", "in_r²SCAN": {"guest's_neighbours_within_1.25_times_its_shortest_bonds_A": {"Cu": [1.96, 1.96, 2.0, 2.0, 2.01, 2.01]}, "widening_over_the_clean_boundary_A": 0.05, "grains'_slide_from_the_start_A": 0.0, "largest_change_in_a_distance_under_3.5_A_from_the_start_A": 0.05, "guest's_Bader_charge_e": -1.22}, "notes_on_the_results": {"doubts": ["In r²SCAN and PBEsol and LAK this cell or the clean one lacks the second, refined self-consistent run, so their difference is less sure."]}}, {"guests_per_nm2": 4.34, "guests'_spacing_along_their_rows_and_between_those_A": [3.6, 6.4], "doubts": ["Some of these results are doubtful; see the notes after them."], "results": {"r²SCAN": {"specific_resistance_fOhm_m2": 0.751, "conductance_per_fOhm_m2": 0.6221, "perfect_crystal's_ballistic_conductance_per_fOhm_m2": 1.17, "percent_of_channels_reflected": 46.7, "program's_estimate_of_the_k_sum's_error_in_the_conductance_percent": 0.7}, "PBEsol": {"specific_resistance_fOhm_m2": 0.726, "conductance_per_fOhm_m2": 0.6323, "perfect_crystal's_ballistic_conductance_per_fOhm_m2": 1.17, "percent_of_channels_reflected": 45.9, "program's_estimate_of_the_k_sum's_error_in_the_conductance_percent": 0.7}, "LAK": {"specific_resistance_fOhm_m2": 0.777, "conductance_per_fOhm_m2": 0.611, "perfect_crystal's_ballistic_conductance_per_fOhm_m2": 1.16, "percent_of_channels_reflected": 47.5, "program's_estimate_of_the_k_sum's_error_in_the_conductance_percent": 0.7}}, "clean_boundary's_specific_resistance_fOhm_m2": {"r²SCAN": 0.117, "PBEsol": 0.116, "LAK": 0.12}, "added_resistance_fOhm_m2": {"r²SCAN": 0.634, "PBEsol": 0.61, "LAK": 0.657}, "added_as_percent_of_the_clean": {"r²SCAN": 540, "PBEsol": 527, "LAK": 547}, "agreement": "All 3 methods with a value have it raise the resistance, by 527% to 547%.", "in_r²SCAN": {"guest's_neighbours_within_1.25_times_its_shortest_bonds_A": {"Cu": [1.81, 1.81, 2.0, 2.01, 2.11, 2.11]}, "widening_over_the_clean_boundary_A": 0.15, "grains'_slide_from_the_start_A": 0.01, "largest_change_in_a_distance_under_3.5_A_from_the_start_A": 0.24, "guest's_Bader_charge_e": -1.25}, "notes_on_the_results": {"doubts": ["In r²SCAN and PBEsol and LAK this cell or the clean one lacks the second, refined self-consistent run, so their difference is less sure."]}}], "the_boundary": {"about": "In r²SCAN, for the clean boundary in the periodic bicrystal. A bond joins atoms within 3.05 Å. An atom is disturbed if its neighbours lie, as a root mean square, over a tenth of the shortest bond from their places in either grain.", "lattice_constants_A": [3.576, 3.576, 3.576], "energy_J_m2": 0.842, "excess_volume_A3_per_A2": 0.23, "repeat's_area_A2": 23.0, "the_boundary's_plane_is": "a mirror", "disturbed_atoms_per_nm2": 34.7, "net_bonds_missing_per_nm2": 13.0, "shortest_distances_A": {"bicrystal": {"Cu–Cu": 2.27}, "bulk": {"Cu–Cu": 2.53}}}, "structure_at_4.34_guests_per_nm2": {"guest's_place_among_the_atoms_between_counted_from_0": 18, "repeat_in_the_plane_A": [[3.5757, 0.0, 0.0], [1.7878, 6.4461, 0.0]], "lower_crystal": {"fills_the_heights_below_A": 3.118, "vectors_A": [[-3.5757, 0.0, 0.0], [-1.7878, -6.4461, 0.0], [0.0, 2.4793, 0.4959]], "atoms_A": [["Cu", 0.0, -0.009, 6.341]]}, "atoms_between_A": [["Cu", 1.788, 4.454, 3.371], ["Cu", 3.576, 0.484, 3.864], ["Cu", 3.576, 2.971, 4.351], ["Cu", 3.576, 5.448, 4.863], ["Cu", 1.788, 1.484, 5.337], ["Cu", 1.788, 3.96, 5.857], ["Cu", 0.0, -0.011, 6.353], ["Cu", 3.576, 2.479, 6.822], ["Cu", 3.576, 4.944, 7.358], ["Cu", 1.788, 0.98, 7.801], ["Cu", 1.788, 3.463, 8.361], ["Cu", 1.788, 5.925, 8.854], ["Cu", 3.576, 2.008, 9.263], ["Cu", 3.576, 4.455, 9.87], ["Cu", 1.788, 0.483, 10.251], ["Cu", 1.788, 2.997, 10.903], ["Cu", 1.788, 5.466, 11.418], ["Cu", 3.576, 1.458, 11.594], ["N", 1.788, 3.986, 12.771], ["Cu", 1.788, 0.24, 12.77], ["Cu", 3.576, 3.738, 12.77], ["Cu", 3.576, 1.458, 13.947], ["Cu", 1.788, 5.466, 14.124], ["Cu", 1.788, 2.996, 14.638], ["Cu", 1.788, 0.482, 15.289], ["Cu", 3.576, 4.454, 15.672], ["Cu", 3.576, 2.007, 16.278], ["Cu", 1.788, 5.924, 16.687], ["Cu", 1.788, 3.462, 17.18], ["Cu", 1.788, 0.979, 17.74], ["Cu", 3.576, 4.943, 18.183], ["Cu", 3.576, 2.478, 18.719], ["Cu", 1.788, 6.433, 19.188], ["Cu", 1.788, 3.958, 19.684], ["Cu", 1.788, 1.482, 20.204], ["Cu", 3.576, 5.446, 20.678], ["Cu", 3.576, 2.969, 21.19], ["Cu", 3.576, 0.482, 21.676], ["Cu", 1.788, 4.451, 22.169]], "upper_crystal": {"fills_the_heights_above_A": 22.423, "vectors_A": [[3.5757, 0.0, 0.0], [1.7878, 6.4461, 0.0], [0.0, -2.4793, 0.4959]], "atoms_A": [["Cu", 0.0, -0.011, 19.2]]}}, "run_times": ["r²SCAN relaxation between two leads, in our DFT code (66 atoms): 12 s on one H200.", "r²SCAN relaxation of a bicrystal and its third vector, in our DFT code (151 atoms): 15 s on one H100.", "r²SCAN relaxation of a bicrystal and its third vector, in our DFT code (150 atoms): 106 s on 32 vCPUs (Intel Xeon).", "r²SCAN relaxation between two leads, in our DFT code, 2 runs (67 to 199 atoms): 12 to 31 s each on one H100.", "r²SCAN transmission in our DFT code, 3 runs (98 to 295 atoms): 42 to 317 s each on one H100.", "PBEsol transmission in our DFT code, 3 runs (98 to 295 atoms): 39 to 265 s each on one H100.", "LAK transmission in our DFT code, 2 runs (99 to 295 atoms): 50 to 491 s each on one H100.", "LAK transmission in our DFT code (98 atoms): 562 s on 32 vCPUs (AMD EPYC).", "r²SCAN relaxation of a bicrystal and its third vector, in our DFT code, 2 runs (50 to 51 atoms): 57 to 149 s each on 16 vCPUs (Intel Xeon, Intel Xeon Platinum 8375C)."]}